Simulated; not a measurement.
{"formula": "C7H7Br2N", "space_group": "P2_1/c", "property": "electric field gradients and quadrupole couplings", "method": {"name": "r²SCAN+rVV10", "program": "dft", "known_error": "In our tests on 74 crystals, 83 quadrupole couplings of various elements lay typically 10% from the measured ones, and within 25% four times in five, though small ones can be far off."}, "notes": ["The gradients are for atoms at rest. Vzz is the tensor's principal value of largest size. A coupling is the size of eQVzz/h, for the isotope's tabulated quadrupole moment Q (Stone, IAEA, INDC(NDS)-0833, 2021). A site's number counts its element's sites in the structure's order.", "Our tests had no ²H, and no ¹⁴N in a molecule. Where water or a CH₃, NH₃ or NH₄ group turns, a measured coupling is an average, and can be far smaller.", "The remaining notes are on the crystal's structure and ground state.", "In a crystal of molecules, the gap in r²SCAN+rVV10 was typically 35 to 45% narrower than by G₀W₀ in our tests."], "values": {"sites": {"C1": {"Vzz_1e21_V_per_m2": 3.86, "asymmetry": 0.03}, "C2": {"Vzz_1e21_V_per_m2": 2.58, "asymmetry": 0.53}, "C3": {"Vzz_1e21_V_per_m2": 2.96, "asymmetry": 0.12}, "C4": {"Vzz_1e21_V_per_m2": 3.05, "asymmetry": 0.09}, "C5": {"Vzz_1e21_V_per_m2": 2.59, "asymmetry": 0.52}, "C6": {"Vzz_1e21_V_per_m2": 4.77, "asymmetry": 0.25}, "C7": {"Vzz_1e21_V_per_m2": 4.85, "asymmetry": 0.25}, "H1": {"Vzz_1e21_V_per_m2": 2.77, "asymmetry": 0.04, "isotope": "2H", "quadrupole_coupling_size_MHz": 0.191, "highest_NQR_line_MHz": 0.146}, "H2": {"Vzz_1e21_V_per_m2": 2.64, "asymmetry": 0.03, "isotope": "2H", "quadrupole_coupling_size_MHz": 0.183, "highest_NQR_line_MHz": 0.139}, "H3": {"Vzz_1e21_V_per_m2": 2.84, "asymmetry": 0.07, "isotope": "2H", "quadrupole_coupling_size_MHz": 0.196, "highest_NQR_line_MHz": 0.151}, "H4": {"Vzz_1e21_V_per_m2": 2.74, "asymmetry": 0.03, "isotope": "2H", "quadrupole_coupling_size_MHz": 0.189, "highest_NQR_line_MHz": 0.143}, "H5": {"Vzz_1e21_V_per_m2": 2.8, "asymmetry": 0.06, "isotope": "2H", "quadrupole_coupling_size_MHz": 0.194, "highest_NQR_line_MHz": 0.148}, "H6": {"Vzz_1e21_V_per_m2": 2.79, "asymmetry": 0.03, "isotope": "2H", "quadrupole_coupling_size_MHz": 0.193, "highest_NQR_line_MHz": 0.146}, "H7": {"Vzz_1e21_V_per_m2": 2.73, "asymmetry": 0.03, "isotope": "2H", "quadrupole_coupling_size_MHz": 0.189, "highest_NQR_line_MHz": 0.143}, "N": {"Vzz_1e21_V_per_m2": -9.3, "asymmetry": 0.26, "isotope": "14N", "quadrupole_coupling_size_MHz": 4.6, "highest_NQR_line_MHz": 3.74}, "Br1": {"Vzz_1e21_V_per_m2": 72.9, "asymmetry": 0.03, "Vzz_axis": "towards a neighbouring C", "isotope": "79Br", "quadrupole_coupling_size_MHz": 544, "highest_NQR_line_MHz": 272}, "Br2": {"Vzz_1e21_V_per_m2": 72.7, "asymmetry": 0.04, "Vzz_axis": "towards a neighbouring C", "isotope": "79Br", "quadrupole_coupling_size_MHz": 543, "highest_NQR_line_MHz": 272}}}, "structure": {"cell": {"a": 9.229, "b": 12.612, "c": 7.254, "beta": 110.53}, "sites": [["C", "4e", 0.0482, 0.1468, 0.3421], ["C", "4e", 0.0606, 0.6823, 0.6436], ["C", "4e", 0.074, 0.7076, 0.1476], ["C", "4e", 0.1789, 0.1982, 0.3352], ["C", "4e", 0.1823, 0.1912, 0.8386], ["C", "4e", 0.1878, 0.615, 0.6276], ["C", "4e", 0.3208, 0.1333, 0.8322], ["H", "4e", 0.0412, 0.0608, 0.3385], ["H", "4e", 0.1469, 0.5391, 0.5565], ["H", "4e", 0.1778, 0.6709, 0.1394], ["H", "4e", 0.2595, 0.6559, 0.5593], ["H", "4e", 0.2773, 0.1539, 0.3276], ["H", "4e", 0.2978, 0.0498, 0.7971], ["H", "4e", 0.3756, 0.1709, 0.7388], ["N", "4e", 0.0652, 0.1321, 0.8494], ["Br", "4e", 0.3348, 0.5775, 0.8937], ["Br", "4e", 0.484, 0.1351, 0.0983]], "relaxed_in": "r²SCAN+rVV10", "starting_structure": "a measured one from the Crystallography Open Database"}, "ground_state": {"method": "r²SCAN+rVV10", "program": "dft", "energy_above_hull_meV_per_atom": 240, "magnetic_order": "none"}, "notes_on_the_results": {"notes": ["By Löwdin's projections, Br1's p orbital along the axis of Vzz holds 1.23 electrons, and the two across it 1.96 each on average; Br2's p orbital along the axis of Vzz holds 1.23 electrons, and the two across it 1.96 each on average. These counts move charge from anions to cations, so they compare only between sites with like neighbours, and to about 0.03 electron. In our tests such counts followed large changes of a gradient, but not always those of about 10%.", "The remaining notes are on the crystal's structure and ground state.", "Its volume ends 7% smaller than in the measured structure from which it began. The calculation leaves out thermal and zero-point expansion."]}, "run_times": {"this_property": ["r²SCAN+rVV10 single point with electric field gradients (68 atoms, 48 k-points): 15 s on 16 vCPUs (AMD EPYC).", "r²SCAN+rVV10 single point (68 atoms, 48 k-points): 70 s on 16 vCPUs (Intel Xeon).", "Together these used 23 vCPU-minutes."]}}